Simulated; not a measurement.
{"formula": "HgMn3O7", "space_group": "R-3", "property": "Bader charges", "method": {"name": "r²SCAN+U (U = 1.7 eV on Mn), with Bader's analysis of the density", "program": "our DFT code", "known_error": "In our tests on over 100 crystals, our DFT code's and VASP's mean charges of an element differed by 0.01 e in the median, and by about 0.3 e at most, in perchlorates, where our DFT code's match a calculation with all the electrons."}, "notes": ["Sites are numbered by element in the order of the structure's list, and are given only where an element's atoms differ by 0.05 e or more.", "A Bader charge is not an oxidation state: in a salt it's usually smaller, and in an alloy it also counts how the atoms share the space.", "Our own script averages the atoms' charges, and gives any maximum of the density on a bond between two like atoms of a non-metal or metalloid to those atoms.", "The values leave out spin–orbit coupling.", "The remaining notes are on the crystal's structure and ground state.", "In our tests on oxides, the gap in r²SCAN with a U missed measured ones by 0.5 eV on average, and was about as often too wide as too narrow.", "r²SCAN+U can choose the wrong magnetic order, or give one to a crystal that really has none."], "caution": "The crystal's structure or ground state is in some doubt; see the notes after the results.", "values": {"mean_charges_e": {"Hg": 1.21, "Mn": 2.0, "O": -1.03}, "charges_of_unlike_sites_e": {"O1": -1.07, "O2": -1.03, "O3": -1.01}, "mean_basin_volumes_Å3": {"Hg": 21.3, "Mn": 6.8, "O": 13.1}}, "structure": {"cell": {"a": 7.576, "c": 16.209}, "sites": [["Hg", "6c", 0, 0, 0.1447], ["Mn", "18f", 0.0493, 0.2458, 0.664], ["O", "6c", 0, 0, 0.2761], ["O", "18f", 0.0441, 0.2403, 0.3934], ["O", "18f", 0.058, 0.266, 0.936]], "relaxed_in": "r²SCAN+U (U = 1.7 eV on Mn)", "starting_structure": "a guess, made by putting other elements into another crystal's structure, and relaxing or resizing it with learned potentials"}, "ground_state": {"method": "r²SCAN+U", "program": "our DFT code", "energy_above_hull_meV_per_atom": 24, "magnetic_order": "ferromagnetic", "kind_of_order_is_decided_in_this_method": false}, "notes_on_the_results": {"notes": ["The remaining notes are on the crystal's structure and ground state.", "The magnetic order is undecided, since the lowest states are too close to rank with confidence.", "The gap depends on the order: in r²SCAN+U and on the same k-points, another state, with opposed spins and no net moment, has a gap that is 0.19 eV wider."]}, "run_times": {"this_property": ["Our DFT code, r²SCAN+U single point with Bader charges (22 atoms, 162 k-points, spin-polarised): 60 s on 16 vCPUs (Intel Xeon)."]}}